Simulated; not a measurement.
{"formula": "SrSmCuSe3", "space_group": "Cmcm", "property": "band gap", "method": {"name": "HSE06, without phonons or spin–orbit coupling", "program": "our DFT code", "known_error": "In our tests on 80 compounds of Cu or Ag, HSE06 missed the measured gap by 0.35 eV on average, and was usually too narrow."}, "notes": ["Real 4f levels can lie within the gap, and absorb light below it.", "Coordinates of k are in the reciprocal axes of the conventional cell.", "The remaining notes are on the crystal's structure and ground state.", "Sm is calculated as trivalent, with its 4f electrons held in the core, so their moment and levels are left out. Its PAW file is pslibrary's, regenerated with an added f projector that was set by agreement with VASP.", "Sm's empty 4f level may really lie below the conduction band, and narrow the gap."], "values": {"band_gap_eV": 1.78, "gap_type": "indirect", "valence_top_at": "Γ", "conduction_bottom_at": "zone-boundary point k = (0, 1, 0)", "least_direct_gap_eV": 2.06, "least_direct_gap_at": "zone-boundary point k = (0, 1, 0)"}, "structure": {"cell": {"a": 4.106, "b": 13.481, "c": 10.736}, "sites": [["Sr", "4c", 0, 0.2497, 0.25], ["Sm", "4a", 0, 0, 0], ["Cu", "4c", 0, 0.5288, 0.25], ["Se", "4c", 0, 0.9214, 0.25], ["Se", "8f", 0, 0.3586, 0.5712]], "relaxed_in": "r²SCAN+rVV10", "starting_structure": "a calculated one from the Open Quantum Materials Database"}, "ground_state": {"method": "r²SCAN+rVV10", "program": "our DFT code", "energy_above_hull_meV_per_atom": 0, "band_gap_eV": 1.26, "magnetic_order_without_4f_moments": "none"}, "run_times": {"this_property": ["Our DFT code, HSE06 single point with band energies (12 atoms, 81 k-points, bands at 5 k-points): 6.3 min on 16 vCPUs (Intel Xeon)."]}}